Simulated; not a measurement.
{"series": "Ti on Sb's site in different crystals", "what_changes": "the host, in order of its band gap", "about": "These values are gathered from the members' own records, and the series may have further members that aren't given here. A pair of members is compared in the methods that have both. The methods disagree on it if two put it in opposite orders, each by more than any stated margin, and it's otherwise too close to tell if one is within that margin. Signs are counted likewise. A percentage is null where the mean size is within the margin. Agreement between methods doesn't show that they're right.", "quantities": [{"quantity": "the donor level, at which it stops being positive, in eV below the conduction-band bottom", "methods_and_checks": ["Each member is one guest atom in a supercell at one k-point, corrected for the cell's size, and usually by a larger cell in r²SCAN, which in narrow gaps has four. With VASP its structures were searched for in PBEsol and relaxed in r²SCAN, with rVV10 where that is named. The hybrids HSE06 and DD-RSH-CAM, in our DFT code, start mainly from those and from each other's, and r²SCAN's levels are set against HSE06's band edges, so the three aren't independent. Spin–orbit coupling is left out. Where an element has several sites, members may be on different ones. A value that isn't settled is left out, and the members' own records have further doubts. On 104 measured levels r²SCAN was 14% of the gap off on average, which passed our mark. It missed on 3d metals on a site and in Ge. On 105 measured levels HSE06 was 13% of the gap off on average, which passed our mark. It missed on 3d metals on a site, on interstitials and in Ge. On 98 measured levels DD-RSH-CAM was 16% of the gap off on average, which passed our mark. It missed on 3d metals on a site, on interstitials, in Ge, on single acceptors, on interstitial hydrogen and on 3d metals. The tests of the method as it's run here weren't blind: the calculation, and our rules for which values count, were refined after results on those cases had been seen, though nothing was fitted to them. In earlier blind tests against measurement, all three passed our mark on hydrogen and missed it on single donors, and r²SCAN passed it on 3d metals and missed it on single acceptors. A level in the gap is never negative, so the tally of signs says nothing here."], "members": [{"member": "Sb2Te3 (R-3m)", "note": "None is counted, though there may be one, in HSE06 and DD-RSH-CAM.", "r²SCAN+rVV10": 0.21}, {"member": "BiSbTe3 (P2/m)", "note": "None was found in DD-RSH-CAM.", "r²SCAN+rVV10": 0.24, "HSE06": 0.57}, {"member": "Sb2Se3 (Pnma)", "r²SCAN+rVV10": 0.25, "HSE06": 0.56, "DD-RSH-CAM": 0.74}, {"member": "Sb2S3 (Pnma)", "note": "It is (+1/−2) in r²SCAN+rVV10.", "r²SCAN+rVV10": 0.42, "HSE06": 0.73, "DD-RSH-CAM": 0.92}], "agreement": {"margin": 0.05, "all methods": {"on_each_member's_sign": {"agree": 3, "disagree": 0}, "on_each_pair's_order": {"agree": 2, "disagree": 0, "too_close_to_tell": 1}}, "HSE06 against r²SCAN+rVV10": {"on_each_member's_sign": {"agree": 3, "disagree": 0}, "on_each_pair's_order": {"agree": 2, "disagree": 0, "too_close_to_tell": 1}, "mean_difference": 0.317, "mean_absolute_difference_as_percent_of_the_mean_size": 104.4, "mean_absolute_difference_in_changes_between_members_as_percent_of_their_mean_size": 11.1}, "DD-RSH-CAM against r²SCAN+rVV10": {"on_each_member's_sign": {"agree": 2, "disagree": 0}, "on_each_pair's_order": {"agree": 1, "disagree": 0}, "mean_difference": 0.495, "mean_absolute_difference_as_percent_of_the_mean_size": 147.8, "mean_absolute_difference_in_changes_between_members_as_percent_of_their_mean_size": 5.9}}}, {"quantity": "the acceptor level, at which it turns negative, in eV above the valence-band top", "methods_and_checks": ["Each member is one guest atom in a supercell at one k-point, corrected for the cell's size, and usually by a larger cell in r²SCAN, which in narrow gaps has four. With VASP its structures were searched for in PBEsol and relaxed in r²SCAN, with rVV10 where that is named. The hybrids HSE06 and DD-RSH-CAM, in our DFT code, start mainly from those and from each other's, and r²SCAN's levels are set against HSE06's band edges, so the three aren't independent. Spin–orbit coupling is left out. Where an element has several sites, members may be on different ones. A value that isn't settled is left out, and the members' own records have further doubts. On 104 measured levels r²SCAN was 14% of the gap off on average, which passed our mark. It missed on 3d metals on a site and in Ge. On 105 measured levels HSE06 was 13% of the gap off on average, which passed our mark. It missed on 3d metals on a site, on interstitials and in Ge. On 98 measured levels DD-RSH-CAM was 16% of the gap off on average, which passed our mark. It missed on 3d metals on a site, on interstitials, in Ge, on single acceptors, on interstitial hydrogen and on 3d metals. The tests of the method as it's run here weren't blind: the calculation, and our rules for which values count, were refined after results on those cases had been seen, though nothing was fitted to them. In earlier blind tests against measurement, all three passed our mark on hydrogen and missed it on single donors, and r²SCAN passed it on 3d metals and missed it on single acceptors. A level in the gap is never negative, so the tally of signs says nothing here."], "members": [{"member": "Sb2Te3 (R-3m)", "note": "None is counted, though there may be one, in each method."}, {"member": "BiSbTe3 (P2/m)", "note": "None was found in r²SCAN+rVV10 and HSE06.", "DD-RSH-CAM": 0.45}, {"member": "Sb2S3 (Pnma)", "note": "It is (+1/−2) in r²SCAN+rVV10. It is (0/−2) in HSE06 and DD-RSH-CAM.", "r²SCAN+rVV10": 1.41, "HSE06": 1.45, "DD-RSH-CAM": 1.42}]}, {"quantity": "formation energy from the elements at 0 K, with the Fermi level in mid-gap, in eV", "methods_and_checks": ["The guest comes from its element at 0 K, and any atom that it replaces returns to its own, so no compound limits their chemical potentials. The Fermi level is in the middle of HSE06's gap, and each method has its own lowest charge there. The elements have r²SCAN's structures and magnetic orders in each method, but for weak moments and moves worth under 0.05 eV, and any change that r²SCAN found in a larger supercell is added in each. Unless it's noted otherwise, the r²SCAN and rev-vdW-DF2 values are VASP's, shifted by our DFT code's difference from it on single points in r²SCAN. The HSE06 value comes from the same code and supercells as its levels, with no dispersion forces. The rev-vdW-DF2 value comes from single points in VASP on r²SCAN's structures and spins, at each charge within 0.5 eV of the lowest in r²SCAN. HSE06's and rev-vdW-DF2's formation energies haven't been checked against measurements."], "members": [{"member": "Sb2Te3 (R-3m)", "note": "The charge in mid-gap is +1 in r²SCAN+rVV10, 0 in HSE06, +1 in rev-vdW-DF2. HSE06's value rests on elemental Ti, and a hybrid is poorly suited to a metal with partly filled d bands.", "r²SCAN+rVV10": -1.51, "HSE06": -1.89, "rev-vdW-DF2": -1.16}, {"member": "BiSbTe3 (P2/m)", "note": "The charge in mid-gap is +1 in r²SCAN+rVV10, 0 in HSE06, +1 in rev-vdW-DF2. HSE06's value rests on elemental Ti, and a hybrid is poorly suited to a metal with partly filled d bands.", "r²SCAN+rVV10": -1.44, "HSE06": -1.78, "rev-vdW-DF2": -1.08}, {"member": "Sb2Se3 (Pnma)", "r²SCAN+rVV10": -2.3, "rev-vdW-DF2": -1.95}, {"member": "Sb2S3 (Pnma)", "note": "HSE06's value rests on elemental Ti, and a hybrid is poorly suited to a metal with partly filled d bands.", "r²SCAN+rVV10": -2.85, "HSE06": -2.97, "rev-vdW-DF2": -2.48}], "agreement": {"margin": 0.1, "all methods": {"on_each_member's_sign": {"agree": 4, "disagree": 0}, "on_each_pair's_order": {"agree": 5, "disagree": 0, "too_close_to_tell": 1}}, "rev-vdW-DF2 against r²SCAN+rVV10": {"on_each_member's_sign": {"agree": 4, "disagree": 0}, "on_each_pair's_order": {"agree": 5, "disagree": 0, "too_close_to_tell": 1}, "mean_difference": 0.357, "mean_absolute_difference_as_percent_of_the_mean_size": 17.7, "mean_absolute_difference_in_changes_between_members_as_percent_of_their_mean_size": 1.4}, "HSE06 against r²SCAN+rVV10": {"on_each_member's_sign": {"agree": 3, "disagree": 0}, "on_each_pair's_order": {"agree": 2, "disagree": 0, "too_close_to_tell": 1}, "mean_difference": -0.28, "mean_absolute_difference_as_percent_of_the_mean_size": 14.5, "mean_absolute_difference_in_changes_between_members_as_percent_of_their_mean_size": 18.4}}}]}